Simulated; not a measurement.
{"formula": "Mg10Si3O14F4", "space_group": "Pnnm", "property": "orbital make-up of the electronic states", "method": {"name": "r²SCAN, with Löwdin's projections of the states", "program": "our DFT code", "known_error": "In our tests on 61 crystals, our DFT code and VASP agreed within 0.05 eV on a centre and 1 point on a share nine times in ten, but another choice of orbitals often changes a share by 10 to 60% of itself, and typically moves a centre by 0.1 eV, or by 0.3 for an early metal's d and 0.7 for a metal's p."}, "notes": ["Our DFT code projects the states on free atoms' orbitals, made orthogonal by Löwdin's method, and our own script averages over energy, so counts and shares are approximate.", "A shell's centre is the mean energy of the middle 80% of its filled states, over all its element's atoms, and its marks are the means around their 10% and 90% points. Its count includes its share of the bonds, so a formally empty shell has one too.", "What a shell has below the lowest energy that is counted, as in the 2s bands of N, O and F, is left out, so its count can be short.", "Energies are from the valence-band top, and states are counted down to −12 eV. A shell may have gaps between its marks, so its centre is a mean and needn't be a level. Weight in a distant band can pull a mark far out, and the centre too.", "The shares of the highest filled and the lowest empty state are means over any states that are degenerate with them. Those within 0.3 eV can differ, since a flatter band nearby can outweigh that state.", "The remaining notes are on the crystal's structure and ground state.", "The measured crystal that matches it was made under high pressure, and may be only metastable at normal pressure.", "The gap in r²SCAN is typically 20 to 30% too narrow, by our tests."], "caution": "Some of these results are doubtful; see the notes after them.", "values": {"filled_shells": {"Si 3p": {"electrons_per_atom": 0.9, "centre_eV": -4.08, "lower_mark_eV": -5.1, "upper_mark_eV": -2.3}, "O 2p": {"electrons_per_atom": 5.4, "centre_eV": -2.34, "lower_mark_eV": -5.1, "upper_mark_eV": -0.5}, "F 2p": {"electrons_per_atom": 5.8, "centre_eV": -4.35, "lower_mark_eV": -5.4, "upper_mark_eV": -2.8}}, "shares_within_0.3_eV_of_the_valence_band_top_percent": {"O 2p": 96, "Si 3p": 1, "F 2p": 1, "the rest": 2}, "shares_within_0.3_eV_of_the_conduction_band_bottom_percent": {"O 2p": 2, "the rest": 97}, "shares_of_the_highest_filled_state_percent": {"O 2p": 96, "F 2p": 1, "Si 3p": 1, "the rest": 2}, "shares_of_the_lowest_empty_state_percent": {"the rest": 100}}, "structure": {"cell": {"a": 5.031, "b": 13.944, "c": 8.629}, "sites": [["Mg", "4e", 0, 0, 0.3464], ["Mg", "4f", 0, 0.5, 0.3166], ["Mg", "4g", 0.3356, 0.1707, 0], ["Mg", "8h", 0.1519, 0.8244, 0.1797], ["Si", "2a", 0, 0, 0], ["Si", "4g", 0.0087, 0.3757, 0], ["O", "4g", 0.0074, 0.2563, 0], ["O", "4g", 0.2873, 0.5796, 0], ["O", "4g", 0.3076, 0.9192, 0], ["O", "8h", 0.1461, 0.0732, 0.1458], ["O", "8h", 0.1711, 0.4097, 0.1585], ["F", "8h", 0.0073, 0.2575, 0.3352]], "relaxed_in": "r²SCAN", "starting_structure": "a measured one from the Crystallography Open Database"}, "ground_state": {"method": "r²SCAN", "program": "our DFT code", "energy_above_hull_meV_per_atom": 36, "magnetic_order": "none"}, "notes_on_the_results": {"notes": ["The rest of the states lies in shells that aren't named, such as most elements' outer s, or in no orbital, as between the atoms. At the conduction-band bottom it is so large that the named shells are a poor description. Most metals' empty p shells aren't projected on, so their neighbours' counts and shares take in part of that weight."]}, "run_times": {"this_property": ["Our DFT code, r²SCAN single point with density of states (62 atoms, 45 k-points, 308-point k-mesh for the density of states): 92 s on 16 vCPUs (AMD EPYC)."]}}